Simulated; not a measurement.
{"formula": "Bi2CdPtO6", "space_group": "R3", "property": "band gap", "method": {"name": "HSE06, without phonons or spin–orbit coupling, but for the values that name the coupling", "program": "dft", "known_error": "We have no test on such crystals, and in our tests on nine compounds of Pd, Pt or Ir without moments, none an oxide, fluoride or chloride, HSE06 missed the measured gap by 0.3 eV on average, either way."}, "notes": ["The change that spin–orbit coupling makes to the gap is from HSE06 made self-consistent with it.", "Coordinates of k are in the reciprocal axes of the conventional cell."], "structure": {"cell": {"a": 5.821, "c": 14.244}, "sites": [["Bi", "3a", 0, 0, 0], ["Bi", "3a", 0, 0, 0.4906], ["Cd", "3a", 0, 0, 0.2251], ["Pt", "3a", 0, 0, 0.7058], ["O", "9b", 0.0785, 0.3423, 0.776], ["O", "9b", 0.0939, 0.7073, 0.2821]], "relaxed_in": "r²SCAN", "starting_structure": "a calculated one from the Alexandria database"}, "values": {"band_gap_eV": 2.14, "gap_type": "direct", "valence_top_at": "zone-boundary point k = (0, 0.5, 1)", "conduction_bottom_at": "zone-boundary point k = (0, 0.5, 1)", "least_direct_gap_eV": 2.14, "band_gap_with_spin_orbit_eV": 2.09, "least_direct_gap_with_spin_orbit_eV": 2.09}, "ground_state": {"method": "r²SCAN", "program": "dft", "energy_above_hull_meV_per_atom": 60, "band_gap_eV": 1.25, "band_gap_with_spin_orbit_eV": 1.19, "magnetic_order": "none"}, "run_times": {"this_property": ["HSE06 single point with band energies, 2 runs (10 atoms): 7 s (3×3×3 k-mesh, bands at 2 k-points) and 19 s (5×5×5 k-mesh, bands at 3 k-points) on 16 vCPUs (AMD EPYC).", "HSE06+SOC single point with band energies (10 atoms, 3×3×3 k-mesh, bands at 2 k-points): 2.1 min on 16 vCPUs (Intel Xeon).", "Together these used 40 vCPU-minutes."]}}